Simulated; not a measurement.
{"formula": "C16H12Br2N4Zn", "space_group": "P-1", "property": "Bader charges", "method": {"name": "r²SCAN+rVV10, with Bader's analysis of the density", "program": "our DFT code", "known_error": "In our tests on over 100 crystals, our DFT code's and VASP's mean charges of an element differed by 0.01 e in the median, and by about 0.3 e at most, in perchlorates, where our DFT code's match a calculation with all the electrons."}, "notes": ["Sites are numbered by element in the order of the structure's list, and are given only where an element's atoms differ by 0.05 e or more.", "A Bader charge is not an oxidation state: in a salt it's usually smaller, and in an alloy it also counts how the atoms share the space.", "Our own script averages the atoms' charges, and gives any maximum of the density on a bond between two like atoms of a non-metal or metalloid to those atoms.", "The remaining notes are on the crystal's structure and ground state.", "In a crystal of molecules, the gap in r²SCAN+rVV10 was typically 35 to 45% narrower than by G₀W₀ in our tests."], "structure": {"cell": {"a": 8.016, "b": 8.817, "c": 11.845, "alpha": 82.27, "beta": 86.79, "gamma": 73.36}, "sites": [["Zn", "2i", 0.15, 0.3355, 0.2489], ["C", "2i", 0.2145, 0.1565, 0.4752], ["C", "2i", 0.2344, 0.474, 0.0229], ["C", "2i", 0.2444, 0.9826, 0.9773], ["C", "2i", 0.2936, 0.094, 0.581], ["C", "2i", 0.2687, 0.6535, 0.5164], ["C", "2i", 0.3221, 0.4927, 0.9179], ["C", "2i", 0.3074, 0.8497, 0.0541], ["C", "2i", 0.3369, 0.0085, 0.8752], ["C", "2i", 0.3507, 0.5843, 0.6207], ["C", "2i", 0.3379, 0.752, 0.4404], ["C", "2i", 0.4272, 0.2834, 0.4262], ["C", "2i", 0.4438, 0.2381, 0.0749], ["C", "2i", 0.4661, 0.7376, 0.0306], ["C", "2i", 0.4897, 0.8997, 0.8486], ["C", "2i", 0.4998, 0.6155, 0.6498], ["C", "2i", 0.5073, 0.2158, 0.5331], ["N", "2i", 0.2801, 0.2484, 0.3991], ["N", "2i", 0.2937, 0.3499, 0.1], ["N", "2i", 0.4376, 0.1207, 0.6093], ["N", "2i", 0.4697, 0.3912, 0.8916], ["H", "2i", 0.0989, 0.1282, 0.4517], ["H", "2i", 0.1174, 0.564, 0.0448], ["H", "2i", 0.1236, 0.07, 0.9962], ["H", "2i", 0.1522, 0.6249, 0.4951], ["H", "2i", 0.2358, 0.0182, 0.6413], ["H", "2i", 0.2678, 0.5967, 0.8569], ["H", "2i", 0.2397, 0.8288, 0.134], ["H", "2i", 0.2871, 0.1164, 0.8172], ["H", "2i", 0.2954, 0.5038, 0.6777], ["H", "2i", 0.2789, 0.8042, 0.3588], ["H", "2i", 0.4363, 0.4419, 0.271], ["H", "2i", 0.44, 0.0775, 0.2297], ["Br", "2i", -0.0015, 0.6057, 0.2675], ["Br", "2i", -0.0014, 0.1458, 0.2297]], "relaxed_in": "r²SCAN+rVV10", "starting_structure": "a measured one from the Crystallography Open Database"}, "values": {"mean_charges_e": {"Zn": 1.11, "C": 0.26, "N": -1.3, "H": 0.1, "Br": -0.63}, "charges_of_unlike_sites_e": {"C1": 0.57, "C2": 0.56, "C3": -0.02, "C4": 0.63, "C5": -0.03, "C6": 0.62, "C7": -0.02, "C8": -0.02, "C9": -0.02, "C10": -0.02, "C11": 0.46, "C12": 0.46, "C13": 0.51, "C14": -0.02, "C15": -0.02, "C16": 0.52, "N1": -1.34, "N2": -1.34, "N3": -1.25, "N4": -1.25}, "mean_basin_volumes_Å3": {"Zn": 12.3, "C": 10.0, "N": 14.6, "H": 6.5, "Br": 42.0}}, "ground_state": {"method": "r²SCAN+rVV10", "program": "our DFT code", "energy_above_hull_meV_per_atom": 236, "magnetic_order": "none"}, "notes_on_the_results": {"notes": ["The remaining notes are on the crystal's structure and ground state.", "Its volume ends 6% smaller than in the measured structure from which it began. The calculation leaves out thermal and zero-point expansion."]}, "run_times": {"this_property": ["Our DFT code, r²SCAN+rVV10 single point with Bader charges (70 atoms, 60 k-points): 29 s on 16 vCPUs (AMD EPYC)."]}}